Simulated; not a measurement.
{"formula": "GdI", "space_group": "R-3m", "property": "magnetic ground state among collinear orders", "method": {"name": "r²SCAN+rVV10", "program": "dft", "known_error": "On compounds whose moments are Gd's in our tests, it told rightly whether a magnet has a net moment or is an antiferromagnet in 74 of 88, and gave a net moment to 14 of the 68 antiferromagnets. Its competing phases and elements may have used any of our builds. Put on one zero, their energies agreed within 0.13 meV per atom in nine of ten, but about one magnetic run in fifty ended in another state."}, "notes": ["The moments are spins alone, and a site's is that within a sphere whose radius is about 0.4 of its atom's shortest bond.", "The values with spin–orbit coupling rest on a further run, with no atom moved and the spins started along c. All the others leave it out.", "Without a U, r²SCAN+rVV10 can turn an insulating oxide or halide with moments into a metal."], "caution": "Some of these results are doubtful; see the notes after them.", "structure": {"cell": {"a": 3.989, "c": 31.306}, "sites": [["Gd", "6c", 0, 0, 0.2097], ["I", "6c", 0, 0, 0.3895]], "relaxed_in": "r²SCAN+rVV10", "starting_structure": "a calculated one from the Alexandria database"}, "values": {"magnetic_order": "ferromagnetic", "kind_of_order_is_decided_in_this_method": false, "net_moment_μB_per_formula_unit": 7.95, "magnetisation_T": 1.29, "site_moments_μB": {"Gd": 7.38}, "spin_polarisation_at_fermi_level_percent": -57, "with_spin_orbit": {"sizes_of_spin_moments_μB": {"Gd": 7.36}, "net_spin_moment_μB_per_formula_unit": 7.93}, "without_it_on_the_same_k_points": {"sizes_of_spin_moments_μB": {"Gd": 7.38}, "net_spin_moment_μB_per_formula_unit": 7.96}, "list_of_orders": [{"order": "parallel spins", "energy_meV_per_magnetic_atom": 0}, {"order": "spins opposed in none of the Gd–Gd pairs at 3.55 Å and all at 8.08 Å", "energy_meV_per_magnetic_atom": 0.3}, {"order": "spins opposed in 1/6 of the Gd–Gd pairs at 3.55 Å and 2/3 at 8.08 Å", "energy_meV_per_magnetic_atom": 45}, {"order": "spins opposed in all of the Gd–Gd pairs at 3.55 Å and all at 8.08 Å", "energy_meV_per_magnetic_atom": 96}]}, "ground_state": {"method": "r²SCAN+rVV10", "program": "dft", "energy_above_hull_meV_per_atom": 29}, "notes_on_the_results": {"notes": ["By their coarse meshes of k-points, the list's energies can be several meV off.", "The polarisation is averaged over about 0.1 eV, and is negative since it favours the minority spin.", "The crystal's relaxation began in space group C2/m with 4 atoms in the primitive cell, and ended within 0.03 Å of the higher symmetry of space group R-3m.", "The magnetic order is undecided, since the lowest states are too close to rank with confidence. One of them has opposed spins and no net moment, and the values are for another.", "This is the lowest state found from nine collinear starts. The list's distances and energies, per Gd, are from rougher runs with fewer k-points, on the structure relaxed from parallel spins. With the two compared states relaxed and with the full k-points, the best other state lies 0.3 meV per Gd higher. The list leaves out further states, from +96 up.", "It isn't a half-metal: the minority spin has a gap of 0.54 eV, but the Fermi level lies 0.24 eV above it.", "r²SCAN+rVV10 can choose the wrong magnetic order in a metal."]}}